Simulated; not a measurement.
{"step": "N2H4* → 2 NH2*", "covered_by": "C6H6*, 2 in the cell, or 1.1 a nm²", "abbreviations": {"C6H6": "benzene, C6H6"}, "face": "Mo(110)", "about": "Part of a network of reactions for the thermal atomic layer deposition of Mo on itself. The slab was cut from the crystal at rev-vdW-DF2's lattice (a = 3.149 Å), and is 6.7 Å thick, with its lowest 50% of atoms held. In rev-vdW-DF2's tests of this slab with Cl, CO and an adatom, a finer k-mesh than the energies' moved an energy of adsorption by up to 0.03 eV (1.5%), a wider cell (where the site was the same) by 0.02 eV (0.8%), and more held layers by 0.02 eV (0.9%), where the percentages are of those energies' mean size. ", "method": "Plane-wave PAW DFT in our DFT code. rev-vdW-DF2 made the structures and vibrations, from starts that learned potentials proposed, and r²SCAN+rVV10, optB88-vdW and RPBE are single points on those structures. optB88-vdW is close kin to rev-vdW-DF2, so their agreement shows little. RPBE has no dispersion, so it binds large fragments too weakly, to the slab and to each other. A star marks what is adsorbed. Energies are electronic, with no zero-point energy unless they say so. PET-MAD ran with D3 dispersion. The slab is Mo100, with its lowest 50 atoms held, in a cell of 1.75 nm² by 22.5 Å, with a dipole correction. Its k-mesh is 2×2 shifted for structures and 3×3 for energies, which are extrapolated from a Gaussian smearing of 0.2 eV. Each energy had a search for lower electronic states. rev-vdW-DF2's also tested for a magnet, and the other methods have spin only where it found one. In a bond or a structure the slab's atoms are marked (s) and the layer's (l), and z is from the slab's highest atom under the layer alone. Atoms count as bonded within 1.22 times the sum of their covalent radii plus 0.1 Å, and hollows of different stacking aren't told apart. Wavenumbers are with the slab held still, so by the reduced mass the stretch of a bond to one of its atoms is too low, by up to about half where that atom is much the lighter. The layer is held still too, so the stretch of a heavy atom's bond to one of its light atoms can be several times too low. The layer's copies are spectators, and whatever the equation names is added to them. Every structure has that same count, which stay whole on the slab but are arranged anew, and its energy is taken against the layer alone, as its own search arranged it, which needn't be the lowest way. What is added can squeeze the spectators into the rest of a small cell, which can cost more than on a wide face at this coverage. Only a metal atom that is added, bare or in a complex, may bond to spectators, and not if one of its ligands is their like. Any other bond to one counts as another species, and so as another step. Whether such a layer would form, or last at a process's temperature, isn't tested here. Each reactant and product is at its lowest found, in a cell of its own with the whole layer.", "the_layer_alone_in_rev-vdW-DF2": {"copies_by_their_bonds": {"C to 1 Mo (×3); C to 2 Mo (×2); C to 3 Mo": 2}}, "search": "The learned potential PET-MAD began 18 scans and 40 guesses with the bonds half made, tried tops in 112 further arrangements of the spectators, and refined the lowest. DFT tried 3 of its lowest paths, and a lower one may exist. Moves between sites, of the spectators too, are taken to be faster than the step.", "known_errors": ["Against 15 barriers of small molecules on Ru, Rh, Ir and NiAl, derived from measurements (three are those of functionals that match molecular beams, one of them RPBE), the mean absolute error was 0.41 eV (46% of the mean size) in rev-vdW-DF2, 0.50 (55%) in r²SCAN+rVV10, 0.35 (39%) in optB88-vdW and 0.16 (18%) in RPBE. On average rev-vdW-DF2 put the 7 from the gas 0.56 eV (77%) too low, the 5 splittings on the surface 0.29 eV (31%) too low and the 3 recombinations 0.28 eV (22%) too high. In rev-vdW-DF2, 29 differences between them of over 0.2 eV (0.87 on average) were 58% off, and 86% had the right sign. So rev-vdW-DF2 missed our pass mark (0.2 eV and 25%, with differences under 50% off and 85% right in sign). RPBE met it. Trends between faces are barely tested. No measured case had a halogen, a precursor or a large ligand, or was on Mo or a silicide.", "That check is of clean faces. Among spectators only two values were checked, water's binding among O on Ru and CO's barrier to burning among O on Rh (with 0.44 of a layer, against the measured 0.5), and the mean absolute error was 0.18 eV (20% of the mean size) in rev-vdW-DF2, 0.33 (37%) in r²SCAN+rVV10, 0.18 (21%) in optB88-vdW and 0.27 (30%) in RPBE. These are too few for a pass.", "A lower arrangement may exist. A fragment that is no step's reactant has seldom had such a start.", "Of 161 random states and tops on covered faces, a search twice as long from another seed found one lower by over 0.1 eV for 29 (18%), by 1.12 eV at most, and only a higher one for 25. It found one for 1 of the 2 that had none.", "In 14 random cases with no spin in the narrower cells, VASP's r²SCAN+rVV10 gave the saddles' heights over their two ends within 0.008 eV of this program's on average (1.0% of their mean size), and 0.04 eV at worst."], "outcome": "The top is a saddle that was converged on DFT's forces, with a negative curvature along its mode. DFT relaxations from its two sides gave the structures before and after it. Those could stop at 0.05 eV/Å, so either may be a shelf and no true minimum.", "top_above_the_reactants_eV": {"clean": {"rev-vdW-DF2": 0.28, "r²SCAN+rVV10": 0.39, "optB88-vdW": 0.24, "RPBE": 0.27}}, "top_above_the_free_molecule_eV": {"covered": {"rev-vdW-DF2": -1.11, "r²SCAN+rVV10": -1.1, "optB88-vdW": -1.13, "RPBE": -0.27, "range": "0.86 eV, 95% of their mean size (0.03 eV without RPBE)", "signs": "agree"}, "clean": {"rev-vdW-DF2": -1.45, "r²SCAN+rVV10": -1.49, "optB88-vdW": -1.47, "RPBE": -0.64}}, "top_above_the_products_eV": {"covered": {"rev-vdW-DF2": 3.14, "r²SCAN+rVV10": 3.41, "optB88-vdW": 3.16, "RPBE": 3.05, "range": "0.36 eV, 11% of their mean size (0.27 eV without RPBE)"}, "clean": {"rev-vdW-DF2": 2.93, "r²SCAN+rVV10": 3.17, "optB88-vdW": 2.94, "RPBE": 2.84}}, "reaction_energy_eV": {"covered": {"rev-vdW-DF2": -2.74, "r²SCAN+rVV10": -2.89, "optB88-vdW": -2.79, "RPBE": -2.7, "range": "0.19 eV, 7% of their mean size (0.15 eV without RPBE)", "signs": "agree"}, "clean": {"rev-vdW-DF2": -2.65, "r²SCAN+rVV10": -2.78, "optB88-vdW": -2.7, "RPBE": -2.57}}, "rates": {"about": "By transition-state theory, at kT/h over the highest in free energy of the top and the two sides, with no tunnelling, diffusion or count of equivalent paths. Where two fragments meet, a constant is per site, and is to be multiplied by both coverages. The adsorbate's atoms vibrate harmonically on a rigid slab, with imaginary modes and those under 50 cm⁻¹ raised to that, which understates the entropy of what is loosely bound. They leave out the layer's own vibrations and the entropy of its arrangements.", "°C": [200, 300, 400], "from_the_gas": {"about": "Of an ideal gas that is trapped at every collision, and then either leaves or takes this step, on 15 sites a nm². It assumes a free way to where the path begins, which may be a ready hole in the layer, so the real chance may be orders of magnitude lower.", "collisions_per_site_and_s_at_10_Pa": [14000.0, 13000.0, 12000.0], "log10_chance_per_collision_if_the_way_in_is_free": {"rev-vdW-DF2": [0.0, 0.0, 0.0], "r²SCAN+rVV10": [0.0, 0.0, 0.0], "optB88-vdW": [0.0, 0.0, 0.0], "RPBE": [-0.8, -1.2, -1.5], "range": [0.8, 1.2, 1.5], "range_without_RPBE": [0.0, 0.0, 0.0]}}}, "in_rev-vdW-DF2": {"apart": {"N2H4*": "N to 1 Mo (×2)", "NH2*": "N to 2 Mo"}, "along_the_path": {"before": {"eV_against_the_top_on_the_structures_mesh": -0.21, "parting_N1–N4_Å": 1.47, "bonded": "N to 1 Mo (×2)"}, "top": {"eV_against_the_top_on_the_structures_mesh": 0.0, "parting_N1–N4_Å": 1.76, "bonded": "N to 1 Mo (×2)"}, "after": {"eV_against_the_top_on_the_structures_mesh": -2.36, "parting_N1–N4_Å": 4.06, "bonded": "N to 2 Mo; N to 1 Mo"}}, "at_the_top": {"bonds_to_the_slab_Å": {"N1–Mo(s)": [2.17], "N4–Mo(s)": [2.18]}, "own_bonds_Å": {"N1–H2": 1.03, "N1–H3": 1.03, "N1–N4": 1.76, "N4–H5": 1.03, "N4–H6": 1.03}, "bader_charge_e": -0.23, "bader_charges_e": {"N1": -0.84, "H2": 0.36, "H3": 0.37, "N4": -0.83, "H5": 0.36, "H6": 0.36}, "work_function_eV": {"the_layer_alone": 4.02, "with_it": 3.5}, "wavenumbers_cm-1": "569i 105 115 157 375 383 477 487 848 918 926 952 1426 1452 3273 3279 3393 3395", "to_the_nearest_spectators_Å": ["N4–H(l) 3.46", "H2–H(l) 3.57"], "structure_Å": "N1 0.00 0.00 2.10; H2 -0.31 -0.76 2.72; H3 -0.19 0.90 2.55; N4 1.76 -0.07 2.09; H5 1.94 -0.94 2.60; H6 2.07 0.73 2.66; Mo(s) -0.50 -0.07 -0.02; Mo(s) 2.28 -0.12 -0.02; H(l) 5.21 -0.25 2.13; H(l) -0.60 -4.31 2.39"}}, "notes": ["Some of the clean face's values are from a cell of another width."], "doubts": ["The barrier to getting through the layer from the gas has no estimate here, and may be what limits this step."], "run_times": ["a search for a fragment's layers with the learned potential PET-MAD (172 atoms): 2,164 s on 16 vCPUs (Intel Xeon).", "anneals by molecular dynamics, and relaxations with a learned potential, and not DFT (124 atoms): 101 s on one shared H100.", "relaxations with a learned potential, and not DFT (124 atoms): 2 s on one shared H100.", "rev-vdW-DF2 relaxation of a slab in our DFT code, 4 runs (124 atoms): 256 to 274 s each on 16 vCPUs (AMD EPYC).", "rev-vdW-DF2 single point on a slab in our DFT code, with a search for lower electronic states, 4 runs (124 to 130 atoms): 50 to 498 s each on 16 vCPUs (AMD EPYC).", "a search for a fragment's poses with the learned potential PET-MAD (106 atoms): 119 s on 16 vCPUs (AMD EPYC).", "a search for a step's saddles with the learned potential PET-MAD, 2 runs (106 to 130 atoms): 995 to 2,088 s each on 16 vCPUs (Intel Xeon).", "a search for a fragment's poses among spectators with the learned potential PET-MAD (130 atoms): 373 s on 16 vCPUs (AMD EPYC).", "rev-vdW-DF2 search for a saddle and its ends in our DFT code, with the learned potential PET-MAD choosing the steps (130 atoms): 1,903 s on 16 vCPUs (AMD EPYC).", "r²SCAN+rVV10 single point on a slab in our DFT code, with a search for lower electronic states, 2 runs (124 to 130 atoms): 236 to 344 s each on 16 vCPUs (AMD EPYC).", "optB88-vdW single point on a slab in our DFT code, with a search for lower electronic states, 2 runs (124 to 130 atoms): 100 to 163 s each on 16 vCPUs (AMD EPYC).", "RPBE single point on a slab in our DFT code, with a search for lower electronic states, 2 runs (124 to 130 atoms): 72 to 135 s each on 16 vCPUs (AMD EPYC).", "rev-vdW-DF2 force constants of an adsorbate by finite differences in our DFT code (130 atoms): 1,813 s on 16 vCPUs (AMD EPYC)."]}